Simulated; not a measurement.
{"formula": "AlP", "space_group": "F-43m", "property": "the band gap in the modified Becke–Johnson potential, a semilocal stand-in for a hybrid", "method": {"name": "the mBJ potential, starting from the crystal as relaxed in r²SCAN", "program": "VASP 6.6.1", "run_in": "mBJ", "in_general": "Tran and Blaha's potential (2009) is made for gaps. It is self-consistent on the ground state's structure and magnetic order, without spin–orbit coupling. In our tests against measured gaps, it erred by 0.2 eV without bias for 29 common s–p semiconductors, where r²SCAN was 0.55 too low. mBJ averaged 0.7 too low for wide-gap insulators, 0.4 for empty d shells and 1.3 for copper(I). Open d shells can be far off. VASP gives the potential and its levels, and our own scripts find the band edges.", "caveats": ["The authors of mBJ fitted its two parameters to the measured band gaps of 23 solids, and this crystal may have been among them."]}, "structure": {"cell": {"a": 5.479}, "sites": [["Al", "4a", 0, 0, 0], ["P", "4c", 0.25, 0.25, 0.25]], "relaxed_in": "r²SCAN", "starting_structure": "a measured one from the Crystallography Open Database"}, "values": {"band_gap_in_mBJ_in_eV": 2.37, "excess_of_the_least_direct_gap_over_the_band_gap_in_mBJ_in_eV": 1.85}, "notes_on_the_results": {"notes": ["Band gap in mBJ, by VASP, on the structure that r²SCAN gave: 2.37 eV, indirect, from Γ to X. The least direct gap is 4.22 eV, at L.", "The potential's strength c, which follows from the cell's mean of |∇ρ|/ρ, is 1.17. Becke and Johnson's own potential has c = 1.", "Band gap in r²SCAN itself, by our DFT code in the ground state: 1.93 eV, indirect, from Γ to X."]}, "run_times": {"this_calculation": ["VASP, mBJ ground state and band-edge search (2 atoms, 6×6×6 k-mesh): 43 s on 16 vCPUs (AMD EPYC)."]}}